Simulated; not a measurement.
{"formula": "Ta4GaAlB2", "space_group": "P-6m2", "property": "electric field gradients and quadrupole couplings", "method": {"name": "r²SCAN", "program": "dft", "known_error": "In our tests on 74 crystals, 83 quadrupole couplings of various elements lay typically 10% from the measured ones, and within 25% four times in five, though small ones can be far off."}, "notes": ["The gradients are for atoms at rest. Vzz is the tensor's principal value of largest size. A coupling is the size of eQVzz/h, for the isotope's tabulated quadrupole moment Q (Stone, IAEA, INDC(NDS)-0833, 2021). A site's number counts its element's sites in the structure's order.", "Spin–orbit coupling is left out, which can move the gradients at and beside Ta. In our tests it moved some heavy elements' by next to nothing, and Bi's in Bi₂Se₃ by over half."], "caution": "Some of these results are doubtful; see the notes after them.", "structure": {"cell": {"a": 3.173, "c": 13.695}, "sites": [["Ta", "2g", 0, 0, 0.3395], ["Ta", "2h", "1/3", "2/3", 0.1559], ["Ga", "1a", 0, 0, 0], ["Al", "1d", "1/3", "2/3", 0.5], ["B", "2i", "2/3", "1/3", 0.2472]], "relaxed_in": "r²SCAN", "starting_structure": "a calculated one from the Open Quantum Materials Database"}, "values": {"sites": {"Ta1": {"Vzz_1e21_V_per_m2": 12.2, "asymmetry": 0.0, "isotope": "181Ta", "quadrupole_coupling_size_MHz": 939, "highest_NQR_line_MHz": 201}, "Ta2": {"Vzz_1e21_V_per_m2": 10.4, "asymmetry": 0.0, "isotope": "181Ta", "quadrupole_coupling_size_MHz": 800, "highest_NQR_line_MHz": 171}, "Ga": {"Vzz_1e21_V_per_m2": -13.5, "asymmetry": 0.0, "isotope": "69Ga", "quadrupole_coupling_size_MHz": 55.7, "highest_NQR_line_MHz": 27.8}, "Al": {"Vzz_1e21_V_per_m2": -4.21, "asymmetry": 0.0, "Vzz_axis": "along c", "isotope": "27Al", "quadrupole_coupling_size_MHz": 14.9, "highest_NQR_line_MHz": 4.48}, "B": {"Vzz_1e21_V_per_m2": 0.09, "asymmetry": 0.0, "isotope": "11B", "quadrupole_coupling_size_MHz": 0.093, "highest_NQR_line_MHz": 0.046}}}, "ground_state": {"method": "r²SCAN", "program": "dft", "energy_above_hull_meV_per_atom": 96, "magnetic_order": "none"}, "notes_on_the_results": {"notes": ["By Löwdin's projections, Al's p orbital along the axis of Vzz holds 0.96 electrons, and the two across it 0.67 each on average. These counts move charge from anions to cations, so they compare only between sites with like neighbours, and to about 0.03 electron. In our tests such counts followed large changes of a gradient, but not always those of about 10%.", "At Ta1, Ta2, Ga and B, a coarser mesh of k-points may change the gradient by up to a quarter, or by 0.04 × 10²¹ V/m² where it is small."]}, "run_times": {"this_property": ["r²SCAN single point with electric field gradients (8 atoms, 4,056 k-points): 14 s on 16 vCPUs (AMD EPYC).", "r²SCAN single point with electric field gradients (8 atoms, 2,000 k-points): 23 s on 4 vCPUs (AMD EPYC).", "r²SCAN single point (8 atoms, 1,024 k-points): 21 s on 4 vCPUs (AMD EPYC).", "Together these used 6.7 vCPU-minutes."]}}